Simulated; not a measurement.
{"fragment": "Ti(CH3NCH2)(N(CH3)2)Cl2", "formula": "TiC4H11N2Cl2", "face": "TiN(100)", "about": "Part of a network of reactions for the thermal atomic layer deposition of TiN on itself. The slab was cut from the crystal at rev-vdW-DF2's lattice (a = 4.230 Å), and is 6.4 Å thick, with its lowest 50% of atoms held and N and Ti outermost. In rev-vdW-DF2 it had the lowest surface energy of 6 endings with the film's own formula, of 6 low-index faces that aren't polar, each in its smallest cell. In rev-vdW-DF2's tests of this slab with Cl, CO and an adatom, a finer k-mesh than the energies' moved an energy of adsorption by up to 0.03 eV (1.4%), a wider cell (where the site was the same) by 0.010 eV (0.5%), and more held layers by 0.12 eV (6.2%), where the percentages are of those energies' mean size. Its low work function can bring the program's warning of density in the vacuum, but 7.5 Å more vacuum moved the energies of NH₃, NH₂ and Br by under 0.001 eV (0.1% of their binding). Vibrations are taken on a rigid slab, so by the reduced mass the stretch of a bond to one of its N, other than H's, can be a quarter or more too low.", "method": "Plane-wave PAW DFT. rev-vdW-DF2 made the structures and vibrations, from starts that learned potentials proposed, and r²SCAN+rVV10, optB88-vdW and RPBE are single points on those structures. optB88-vdW is close kin to rev-vdW-DF2, so their agreement shows little, and RPBE has no dispersion, so it binds large fragments too weakly. A star marks what is adsorbed. Each fragment is alone in its cell on a clean face, where a film that grows is crowded and rough. Energies are electronic, with no zero-point energy unless they say so. The slab is Ti48N48, with its lowest 48 atoms held, in a cell of 1.07 nm² by 25 Å, with a dipole correction. Its k-mesh is 2×2 shifted for structures and 3×3 for energies, which are extrapolated from a Gaussian smearing of 0.2 eV. Each energy had a search for lower electronic states. rev-vdW-DF2's also tested for a magnet, and the other methods have spin only where it found one. Free molecules and solids were relaxed in rev-vdW-DF2 too, in cells and meshes of their own, and each method has one cutoff for them and the slab. Atoms count as bonded within 1.22 times the sum of their covalent radii plus 0.1 Å, and hollows of different stacking aren't told apart. Wavenumbers are with the slab held still, so by the reduced mass the stretch of a bond to one of its atoms is too low, by up to about half where that atom is much the lighter.", "search": "The learned potential PET-MAD relaxed 112 starts, which were made by docking it at random sites. It then tried 96 changes to the lowest. Another learned potential relaxed 144 more starts. DFT relaxed 2 of the proposed structures.", "known_errors": ["Against 9 binding energies of H, O and small molecules on Ru, Rh and Ir, derived from measurements, the mean absolute error was 0.33 eV (29% of the mean size) in rev-vdW-DF2, 0.49 (43%) in r²SCAN+rVV10, 0.33 (29%) in optB88-vdW and 0.29 (25%) in RPBE. In rev-vdW-DF2, all of them were too strong. RPBE's error is mostly that of NH₃ and two alkanes, which it binds too weakly or not at all. In rev-vdW-DF2, 7 differences between them of over 0.2 eV (0.61 on average) were 25% off, and 100% had the right sign. So rev-vdW-DF2 missed our pass mark (0.2 eV and 25%, with differences under 50% off and 85% right in sign). Trends between faces are barely tested. No measured case had a halogen, a precursor or a large ligand, or was on Mo or a compound.", "In all 26 whole reactions that were checked against tabulated enthalpies (of metal halides, carbonyls and RuO₄), all four methods put the way from the gaseous precursor to the film too far uphill, by a mean 1.6 to 1.9 eV a molecule (47% to 57% of the mean size). Their spread doesn't show this error, and how it's shared among the steps is unknown.", "A random 75 early fragments were searched again, about three times as hard and from another seed. In rev-vdW-DF2 that found a state over 0.1 eV lower (3% of a mean formation energy) in 6 of them, by at most 0.8 eV. The larger ones among them had had about 50 to 65 starts on PET-MAD, where later ones have 112."], "first_starts_that_became_something_else_on_PET-MAD": {"Ti(N(CH3)2)Cl2* + CH3NCH2*": 1}, "formation_energy_eV": {"reaction": "Ti(solid) + 4 CH4(g) + 2 NH3(g) + 2 HCl(g) → Ti(CH3NCH2)(N(CH3)2)Cl2* + 6.5 H2(g)", "rev-vdW-DF2": -2.49, "r²SCAN+rVV10": -2.74, "optB88-vdW": -3.01, "RPBE": 0.89, "range": "3.90 eV, 171% of their mean size (0.52 eV without RPBE)", "signs": "differ, but only by RPBE's"}, "in_rev-vdW-DF2": {"bonded": "Ti to 1 N and 4 Ti; C to 1 Ti; N to 1 Ti; Cl to 1 Ti (×2)", "bonds_to_the_slab_Å": {"Ti1–N(s)": [2.08], "Ti1–Ti(s)": [2.98, 2.98, 3.19, 3.2], "C2–Ti(s)": [2.38], "N14–Ti(s)": [2.2], "Cl19–Ti(s)": [2.48], "Cl20–Ti(s)": [2.56]}, "own_bonds_Å": {"Ti1–C2": 2.31, "Ti1–N5": 1.86, "C2–N5": 1.42, "N5–C6": 1.44, "Ti1–N14": 2.15, "C10–N14": 1.47, "N14–C15": 1.47, "Ti1–Cl19": 2.51, "Ti1–Cl20": 2.43}, "bader_charge_e": -0.93, "bader_charges_e": {"Ti1": 1.81, "C2": -0.06, "N5": -1.1, "C6": 0.37, "C10": 0.31, "N14": -1.14, "C15": 0.3, "Cl19": -0.68, "Cl20": -0.68}, "work_function_eV": {"clean": 3.17, "with_it": 3.71}, "d_band_centre_of_the_bonded_atoms_when_clean_eV": 0.79, "largest_move_of_a_slab_atom_Å": 0.16, "wavenumbers_cm-1": "60 83 88 100 121 162 167 169 178 189 197 200 207 225 233 257 272 291 295 324 327 336 427 446 503 584 633 901 907 1012 1028 1057 1059 1092 1104 1142 1172 1195 1209 1364 1379 1391 1404 1418 1424 1434 1435 1442 1453 2793 2805 2810 2831 2870 2902 2915 2917 2996 3053 3061", "poses_and_their_eV_above_it_on_the_structures_mesh": [["Ti to 1 N and 4 Ti; C to 1 Ti; N to 1 Ti; Cl to 1 Ti (×2)", 0.0], ["Ti to 1 N and 4 Ti; N to 1 Ti (×2); Cl to 1 Ti (×2)", 0.23]], "structure_Å": "Ti1 0.00 0.00 2.17; C2 -2.29 -0.26 2.36; H3 -2.98 0.61 2.37; H4 -2.89 -1.20 2.36; N5 -1.35 -0.20 3.43; C6 -1.77 0.19 4.75; H7 -0.91 0.28 5.42; H8 -2.48 -0.55 5.17; H9 -2.29 1.17 4.71; C10 -0.42 -2.95 2.77; H11 -0.41 -2.91 3.87; H12 -0.21 -4.01 2.49; H13 -1.43 -2.69 2.42; N14 0.60 -2.07 2.19; C15 1.88 -2.53 2.74; H16 2.72 -1.92 2.38; H17 1.88 -2.50 3.84; H18 2.05 -3.60 2.46; Cl19 -0.34 2.47 2.46; Cl20 2.33 0.60 2.52; Ti(s) 2.24 0.59 -0.04; Ti(s) -2.01 -0.27 0.00; Ti(s) 0.53 -1.97 0.00; Ti(s) -0.32 2.30 -0.01; N(s) 0.10 0.15 0.11"}, "run_times": ["a search for a fragment's poses with the learned potential PET-MAD (116 atoms): 777 s on 16 vCPUs (AMD EPYC).", "relaxations with a learned potential, and not DFT (116 atoms): 33 s on one shared H100.", "rev-vdW-DF2 relaxation of a slab, 3 runs (96 to 116 atoms): 72 to 512 s each on 16 vCPUs (Intel Xeon).", "rev-vdW-DF2 single point on a slab, with a search for lower electronic states, 3 runs (96 to 116 atoms): 53 to 437 s each on 16 vCPUs (AMD EPYC, Intel Xeon).", "r²SCAN+rVV10 single point on a slab, with a search for lower electronic states, 2 runs (96 to 116 atoms): 141 to 413 s each on 16 vCPUs (AMD EPYC, Intel Xeon).", "optB88-vdW single point on a slab, with a search for lower electronic states, 2 runs (96 to 116 atoms): 53 to 136 s each on 16 vCPUs (AMD EPYC, Intel Xeon).", "RPBE single point on a slab, with a search for lower electronic states, 2 runs (96 to 116 atoms): 125 to 128 s each on 16 vCPUs (Intel Xeon).", "rev-vdW-DF2 force constants of an adsorbate by finite differences in the DFT code, 4 runs (116 atoms): 495 to 1,319 s each on 16 vCPUs (AMD EPYC, Intel Xeon)."]}